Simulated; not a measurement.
{"formula": "Er3Ni6Ga2", "space_group": "Im-3m", "property": "electric field gradients and quadrupole couplings", "method": {"name": "r²SCAN", "program": "our DFT code", "known_error": "In our tests on 74 crystals, 83 quadrupole couplings of various elements lay typically 10% from the measured ones, and within 25% four times in five, though small ones can be far off."}, "notes": ["The gradients are for atoms at rest. Vzz is the tensor's principal value of largest size. A coupling is the size of eQVzz/h, for the isotope's tabulated quadrupole moment Q (Stone, IAEA, INDC(NDS)-0833, 2021).", "The gradient at Ni is less sure than the known error says. In our repeats of gradients over 0.3 × 10²¹ V/m² that passed our other checks, our DFT code's and VASP's sizes differed by over a quarter at 17 of 48 sites of Ni and 12 of 44 of Ir, against 4% of all others.", "In our tests on five metals of lanthanides with 4f in the core, each relaxed in both codes, our DFT code's and VASP's gradients at atoms other than the lanthanide and Pt differed by up to a quarter, and small ones and their asymmetries by more.", "Any hyperfine field from the 4f moments of Er is left out.", "The remaining notes are on the crystal's structure and ground state.", "Er is calculated as trivalent, with its 4f electrons held in the core, so their moment and levels are left out. Its PAW file is pslibrary's, regenerated with an added f projector that was set by agreement with VASP."], "caution": "Some of these results are doubtful; see the notes after them.", "values": {"sites": {"Er": {"Vzz_1e21_V_per_m2": null}, "Ni": {"Vzz_1e21_V_per_m2": -3.12, "asymmetry": 0.02, "isotope": "61Ni", "quadrupole_coupling_size_MHz": 12.2, "highest_NQR_line_MHz": 6.12}, "Ga": {"Vzz_1e21_V_per_m2": 5.23, "asymmetry": 0.0, "Vzz_axis": "along ⟨111⟩", "isotope": "69Ga", "quadrupole_coupling_size_MHz": 21.6, "highest_NQR_line_MHz": 10.8}}}, "structure": {"cell": {"a": 8.77}, "sites": [["Er", "12e", 0.293, 0, 0], ["Ni", "24h", 0, 0.3364, 0.3364], ["Ga", "8c", 0.25, 0.25, 0.25]], "relaxed_in": "r²SCAN", "starting_structure": "a calculated one from the Materials Project"}, "ground_state": {"method": "r²SCAN", "program": "our DFT code", "energy_above_hull_meV_per_atom": 0, "magnetic_order_without_4f_moments": "none"}, "notes_on_the_results": {"notes": ["In 10²¹ V/m², Vzz comes out as +10.3 (asymmetry 0.00) at Er. That isn't given as a value, since the 4f electrons are frozen as a round shell, which leaves out their own gradient.", "Among the atoms of Ga, Vzz lies along 4 different directions.", "By Löwdin's projections, Ga's p orbital along the axis of Vzz holds 0.91 electrons, and the two across it 0.89 each on average. These counts move charge from anions to cations, so they compare only between sites with like neighbours, and to about 0.03 electron. In our tests an imbalance of under 0.2 electron followed the gradient poorly.", "At Ni, a coarser mesh of k-points may change the gradient by up to a quarter, or by 0.04 × 10²¹ V/m² where it is small."]}, "run_times": {"this_property": ["Our DFT code, r²SCAN single point with electric field gradients (22 atoms, 500 k-points): 20 s on 16 vCPUs (AMD EPYC).", "Our DFT code, r²SCAN single point with electric field gradients (22 atoms, 7×7×7 k-mesh): 41 s on 4 vCPUs (AMD EPYC).", "Our DFT code, r²SCAN single point (22 atoms, 7×7×7 k-mesh): 59 s on 4 vCPUs (AMD EPYC).", "Together these used 12 vCPU-minutes."]}}